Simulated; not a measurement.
{"formula": "FeOF", "space_group": "P4_12_12", "property": "electric field gradients and quadrupole couplings", "method": {"name": "r²SCAN+U (U = 2.5 eV on Fe)", "program": "dft", "known_error": "In our tests on 74 crystals, none a known magnet or with a U, 83 quadrupole couplings lay typically 10% from the measured ones, but small ones can be far off, and in four salts with nearly degenerate d orbitals Fe's Mössbauer splittings were mostly 1.6 to 3 times too large."}, "notes": ["The gradients are for atoms at rest. Vzz is the tensor's principal value of largest size. A coupling is the size of eQVzz/h, for the isotope's tabulated quadrupole moment Q (Stone, IAEA, INDC(NDS)-0833, 2021).", "The gradients are those of the magnetic state, whose order, uneven filling of the orbitals or slight distortion can give a site a gradient or an asymmetry that the structure's symmetry forbids. Where it makes a site's atoms differ, the largest is given. An NQR line leaves out the hyperfine field of that order, which would split it.", "The remaining notes are on the crystal's structure and ground state.", "In our tests on oxides, the gap in r²SCAN with a U missed measured ones by 0.5 eV on average, and was about as often too wide as too narrow.", "r²SCAN+U can choose the wrong magnetic order, or give one to a crystal that really has none."], "caution": "The crystal's structure or ground state is in some doubt; see the notes after the results.", "values": {"sites": {"Fe": {"Vzz_1e21_V_per_m2": 9.38, "asymmetry": 0.7}, "O": {"Vzz_1e21_V_per_m2": -5.83, "asymmetry": 0.41, "Vzz_axis": "at 90° to its shortest bond (to Fe)", "isotope": "17O", "quadrupole_coupling_size_MHz": 3.61, "highest_NQR_line_MHz": 1.05}, "F": {"Vzz_1e21_V_per_m2": -7.79, "asymmetry": 0.21}}}, "structure": {"cell": {"a": 4.74, "c": 5.95}, "sites": [["Fe", "4a", 0.0428, 0.0428, 0], ["O", "4a", 0.3197, 0.3197, 0], ["F", "4a", 0.7047, 0.7047, 0]], "relaxed_in": "r²SCAN+U (U = 2.5 eV on Fe)", "starting_structure": "a calculated one from the Materials Project"}, "ground_state": {"method": "r²SCAN+U", "program": "dft", "energy_above_hull_meV_per_atom": 26, "magnetic_order": "antiferromagnetic"}, "notes_on_the_results": {"notes": ["By Löwdin's projections, O's p orbital along the axis of Vzz holds 1.81 electrons, and the two across it 1.69 each on average. These counts move charge from anions to cations, so they compare only between sites with like neighbours, and to about 0.03 electron. In our tests an imbalance of under 0.2 electron followed the gradient poorly.", "The remaining notes are on the crystal's structure and ground state.", "Another structure of this formula, one from the Materials Project in space group P4_2/m, lies 24 meV per atom below the crystal."]}, "run_times": {"this_property": ["r²SCAN+U single point with electric field gradients (12 atoms, 288 k-points, spin-polarised): 95 s on 4 vCPUs (Intel Xeon).", "r²SCAN+U single point (12 atoms, 288 k-points, spin-polarised): 2.6 min on 4 vCPUs (Intel Xeon).", "Together these used 17 vCPU-minutes."]}}